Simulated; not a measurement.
{"formula": "Sc3Cu", "space_group": "Cmcm", "property": "orbital make-up of the electronic states", "method": {"name": "r²SCAN, with Löwdin's projections of the states", "program": "our DFT code", "known_error": "In our tests on 61 crystals, our DFT code and VASP agreed within 0.05 eV on a centre and 1 point on a share nine times in ten, but another choice of orbitals often changes a share by 10 to 60% of itself, and typically moves a centre by 0.1 eV, or by 0.3 for an early metal's d and 0.7 for a metal's p."}, "notes": ["Our DFT code projects the states on free atoms' orbitals, made orthogonal by Löwdin's method, and our own script averages over energy, so counts and shares are approximate.", "A shell's centre is the mean energy of the middle 80% of its filled states, over all its element's atoms, and its marks are the means around their 10% and 90% points. Its count includes its share of the bonds, so a formally empty shell has one too.", "Energies are from the Fermi level, and states are counted down to −12 eV, or −17 for Sc 3d. A shell may have gaps between its marks, so its centre is a mean and needn't be a level. Weight in a distant band can pull a mark far out, and the centre too.", "Densities of states are of both spins, and are converged to about 5%, except beside narrow peaks and in dips. Those at the Fermi level are averaged over about 0.1 eV, so beside a steep edge they take in its tail.", "The rest of the states lies in shells that aren't named, such as most elements' outer s, or in no orbital, as between the atoms. Most metals' empty p shells aren't projected on, so their neighbours' counts and shares take in part of that weight.", "The d shell of Sc is wide enough to take in part of the neighbours' states, so its weight in the filled states and at the Fermi level can be too high."], "caution": "The crystal's structure or ground state is in some doubt; see the notes after the results.", "values": {"filled_shells": {"Sc 3d": {"electrons_per_atom": 1.9, "centre_eV": -1.15, "lower_mark_eV": -3.4, "upper_mark_eV": -0.2}, "Cu 3d": {"electrons_per_atom": 9.6, "centre_eV": -3.58, "lower_mark_eV": -3.8, "upper_mark_eV": -3.2}}, "states_at_the_fermi_level_per_eV_per_atom": 0.86, "mean_states_per_eV_per_atom_in_ranges_from_the_fermi_level": {"−1.5 to 0 eV": 0.86, "−0.3 to 0 eV": 0.94, "0 to 0.3 eV": 1.04, "0 to 1.5 eV": 1.32}, "shares_at_the_fermi_level_percent": {"Sc 3d": 77, "Cu 3d": 2, "the rest": 20}, "states_at_the_fermi_level_per_eV_per_atom_of_its_element": {"Sc 3d": 0.89, "Cu 3d": 0.08}}, "structure": {"cell": {"a": 3.345, "b": 11.47, "c": 8.875}, "sites": [["Sc", "4c", 0, 0.0645, 0.25], ["Sc", "8f", 0, 0.3642, 0.0603], ["Cu", "4c", 0, 0.7515, 0.25]], "relaxed_in": "r²SCAN", "starting_structure": "a calculated one from the Alexandria database"}, "ground_state": {"method": "r²SCAN", "program": "our DFT code", "energy_above_hull_meV_per_atom": 49, "magnetic_order": "ferromagnetic", "kind_of_order_is_decided_in_this_method": false}, "notes_on_the_results": {"notes": ["Within 1.5 eV of the Fermi level the density of states, per eV and atom and averaged over about 0.1 eV, is highest (1.87) at the upper end of that range. Within 1.5 eV of the Fermi level it is lowest (0.51) at −1.40 eV.", "The remaining notes are on the crystal's structure and ground state.", "Another structure of this formula, one from Alexandria in space group Pnma, lies 29 meV per atom below the crystal.", "The magnetic order is undecided, since the lowest states are too close to rank with confidence. DFT often gives a metal weak moments that the real one lacks, so this one's may not be real."]}, "run_times": {"this_property": ["Our DFT code, r²SCAN single point with density of states (8 atoms, 484 k-points, 3,200-point k-mesh for the density of states, spin-polarised): 87 s on 16 vCPUs (AMD EPYC)."]}}